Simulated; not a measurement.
{"material": "amorphous SiO₂/largely crystalline HfO₂ with an oxide layer of 75% Dy and 25% Na", "family": "dipole layers between amorphous silica and largely crystalline hafnia", "design": {"dopant": "Na", "codopant": "Dy", "share": 75}, "added_cations_1e14_per_cm2": {"Dy": 5.44, "Na": 1.81}, "method": "Learned potentials made this structure. NEP89 quenched the two films, and PET-MAD relaxed them, and then, with every mass set to 25 u, melted the middle of the stack at 5000 K, held it at 3200 K for 4.5 ps, cooled it to 1400 K in 9 ps and then to 100 K, and relaxed it. r²SCAN in our DFT code at 500 eV (PAW, Γ point, dipole correction) then relaxed it for up to 12 steps, towards 0.12 eV/Å. Atoms tagged 0 stayed where the potentials put them, and those tagged 2 moved as one body. The undoped stacks' and crystalline oxides' values were calculated beforehand in our DFT code, with the same PAW files. A threshold shift is the vacuum step of a blank, which is the same stack with a layer of HfO₂, less this stack's. The learned potential is poor for open 4f shells, so it melted Y in place of Dy, and only the DFT relaxation tells the two apart. There Dy is trivalent, with its 4f electrons held in the core, so their levels are left out of the gap.", "check_against_measurements": "This method missed its check: for six elements, differences between mean shifts were 0.32 V off, where 0.25 was allowed and predicting no change gives 0.44. That supports a large change's direction, and not its size. The other quantities are unchecked. Measured with Dy alone, in other stacks: about −0.25 V from a 1 nm cap, of which an unknown share reached the interface (Van Elshocht et al., Journal of Vacuum Science and Technology B 27, 209, 2009). No measured shift was compared for Na.", "limits": "There is no silicon channel, gate metal or fixed charge, and the layer was put at the interface by hand. The potentials have no explicit long-range electrostatics. PET-MAD's energies favour large dipoles more than r²SCAN's do, so it probably exaggerates differences between layers. The slab's free faces can set its gap. The melt's height is fixed by an assumed volume for each oxide, which the added thickness mostly repeats.", "note": "This is one small glass. Its step scatters from glass to glass by 0.6 to 1.2 V, depending on the layer, so only the mean of many is a prediction. A state's shares are as our DFT code divides it among the atoms, and another division would give other shares.", "caution": "Some of these results are doubtful; see the notes after them.", "zero_of_the_shifts": "The blank only adds HfO₂ to HfO₂, which should shift nothing, yet its vacuum step lies 0.26 ± 0.05 V from that of the stack with no layer, for an unknown cause. So the zero of these shifts is unsure by about that much, and those from the blank were mostly more negative than the measured ones.", "threshold_shift_of_all_cells_V": {"mean": -0.84, "standard_error": 0.089, "cells": 127, "mean_from_the_stack_with_no_layer": -0.579}, "r2SCAN": {"vacuum_step_hafnia_less_silica_eV": -0.084, "slab_gap_eV": 4.151, "highest_filled_state_shares": {"Si": 0.01, "O": 0.96, "Hf": 0.02, "Na": 0.0, "Dy": 0.01}, "lowest_empty_state_shares": {"Si": 0.2, "O": 0.69, "Hf": 0.02, "Na": 0.02, "Dy": 0.09}, "threshold_shift_V": -1.768, "largest_force_left_eV_per_angstrom": 0.081, "dopants": {"Dy": {"effective_coordination_number": 4.93, "oxygen_bond_angstrom": 2.246, "share_of_its_oxygens_on_Si": 0.41, "share_of_its_oxygens_on_Hf": 0.59}, "Na": {"effective_coordination_number": 4.98, "oxygen_bond_angstrom": 2.33, "share_of_its_oxygens_on_Si": 1.0, "share_of_its_oxygens_on_Hf": 0.0}}, "Si_O_Si_bridges": 42, "oxygens_on_one_Si": 12, "O_O_bonds": 0}, "structure_from_the_learned_potentials": {"cell_angstrom": [10.5, 10.5, 29.0], "elements": "Si Si Si O O O O O Si O O O O O O O O O Si O Si O O O Si O O O O O Si O Si O O Si Si O Si Si Si O O O Si O O O Si O O Si O Si Si O O O O O O O O Si O O O Si Si O Si Si Hf O O Hf Hf O Hf O O O O O O Hf O Hf O Hf Hf O O Hf Hf O O O O Hf O O Hf O O O O Hf Hf Hf O Hf O O O O O Hf O O O O O Hf O Hf Hf O Hf O O O Hf O Hf O O O O O Hf O O O O O Na O Dy O O O Dy Dy Dy Dy O Dy O O O Na", "tags": "101000110010010110110100101010110101100011110110011011010001100101011000122122212221121222221212122211121121112211112121112121221111222221211121111111111111111111", "positions_angstrom": [[4.818, 6.745, 11.192], [5.356, 6.507, 5.956], [5.475, 1.712, 9.283], [4.18, 5.397, 5.795], [1.628, 4.806, 5.724], [1.114, 8.47, 7.89], [5.705, 0.451, 10.33], [3.169, 7.941, 14.887], [8.049, 5.33, 6.168], [6.78, 2.412, 8.621], [7.843, 4.052, 11.841], [6.089, 2.103, 6.104], [2.906, 4.525, 8.019], [1.879, 9.185, 12.69], [0.042, 10.028, 6.092], [0.658, 0.67, 10.804], [1.499, 6.606, 13.379], [6.75, 5.894, 5.363], [3.0, 5.584, 9.248], [7.145, 4.905, 14.178], [1.043, 8.726, 6.298], [5.332, 7.786, 10.014], [2.514, 9.02, 5.739], [9.442, 9.755, 8.424], [0.354, 1.816, 9.67], [4.476, 9.098, 7.642], [3.16, 0.086, 10.942], [7.927, 3.803, 6.676], [0.438, 2.646, 14.124], [8.487, 1.21, 6.873], [9.075, 3.884, 10.789], [4.659, 1.411, 12.783], [0.017, 8.71, 9.048], [1.445, 2.966, 9.978], [3.513, 2.834, 6.082], [4.444, 1.016, 11.269], [10.175, 9.368, 16.002], [0.571, 7.324, 5.638], [4.574, 1.642, 6.456], [4.758, 7.742, 8.476], [4.6, 1.812, 14.421], [0.828, 10.117, 15.201], [4.204, 5.442, 10.366], [3.226, 1.173, 14.971], [0.358, 5.767, 6.077], [9.381, 2.436, 10.102], [0.962, 8.818, 10.363], [5.62, 6.753, 7.539], [9.351, 6.058, 8.602], [1.675, 5.498, 10.18], [8.826, 4.943, 9.609], [4.083, 9.208, 6.062], [4.514, 2.469, 10.397], [1.439, 4.152, 11.118], [9.804, 0.37, 7.296], [9.65, 7.394, 9.447], [4.896, 7.964, 5.337], [0.142, 5.61, 7.697], [4.504, 1.344, 8.06], [5.952, 1.151, 15.025], [2.348, 4.009, 12.391], [0.369, 1.413, 8.0], [4.37, 0.25, 5.638], [2.585, 7.796, 13.379], [9.456, 5.36, 5.341], [10.385, 4.361, 11.628], [3.315, 7.041, 8.643], [1.693, 9.967, 11.28], [7.394, 5.454, 12.665], [8.207, 6.273, 7.488], [3.06, 4.377, 6.396], [7.349, 2.369, 7.085], [6.408, 7.592, 18.104], [9.905, 5.285, 23.607], [6.408, 8.092, 23.662], [8.034, 10.188, 19.541], [1.158, 9.243, 23.231], [9.907, 0.035, 23.608], [8.156, 3.993, 23.236], [2.938, 3.986, 19.564], [1.157, 7.773, 21.841], [1.155, 5.249, 21.649], [2.906, 5.286, 23.602], [9.909, 6.187, 19.978], [8.42, 3.342, 18.881], [2.907, 1.41, 22.132], [2.187, 3.308, 16.338], [8.159, 9.242, 23.236], [6.404, 2.843, 23.663], [6.406, 1.406, 22.138], [1.156, 3.993, 23.23], [8.154, 2.522, 21.849], [4.626, 6.43, 17.791], [2.908, 6.66, 22.132], [8.028, 5.121, 19.604], [4.665, 10.499, 21.65], [6.282, 9.126, 19.711], [2.908, 8.096, 23.658], [4.662, 5.25, 21.651], [4.657, 3.993, 23.233], [1.398, 1.253, 17.861], [3.028, 6.455, 20.077], [1.309, 1.548, 15.505], [8.157, 7.772, 21.846], [7.754, 0.925, 17.887], [9.816, 1.944, 16.316], [8.156, 5.246, 21.652], [1.149, 10.312, 19.416], [9.87, 7.664, 18.313], [2.981, 2.614, 18.107], [4.659, 7.774, 21.844], [9.904, 1.407, 22.135], [5.126, 9.135, 17.452], [6.253, 3.99, 19.754], [4.679, 1.33, 18.045], [6.382, 6.463, 19.906], [8.156, 10.497, 21.653], [6.436, 2.566, 18.309], [6.406, 5.283, 23.61], [9.909, 1.09, 19.882], [0.601, 3.815, 18.596], [9.929, 8.997, 19.866], [1.155, 10.499, 21.648], [9.959, 2.286, 18.227], [9.91, 8.095, 23.659], [4.612, 10.334, 19.416], [4.66, 9.243, 23.233], [1.154, 2.522, 21.841], [1.342, 5.397, 19.536], [8.057, 8.824, 17.95], [6.423, 1.173, 20.02], [8.251, 6.308, 18.016], [6.408, 6.657, 22.136], [4.657, 2.524, 21.843], [9.906, 6.658, 22.134], [6.407, 0.033, 23.611], [2.908, 0.036, 23.601], [1.258, 6.825, 18.103], [2.905, 2.846, 23.656], [4.726, 3.821, 17.748], [4.592, 5.182, 19.459], [2.874, 1.136, 19.987], [9.907, 2.845, 23.66], [10.194, 7.722, 16.146], [9.833, 4.978, 15.124], [0.093, 9.595, 17.614], [10.479, 6.929, 11.721], [6.623, 7.05, 16.088], [6.828, 10.183, 16.258], [2.843, 9.281, 18.934], [8.699, 9.604, 15.358], [7.115, 3.473, 16.562], [8.741, 3.209, 14.918], [8.56, 6.767, 15.054], [1.398, 4.592, 14.413], [3.14, 7.986, 17.098], [6.0, 5.996, 12.016], [5.609, 4.852, 15.903], [8.479, 6.614, 12.797], [4.616, 3.445, 14.51], [3.803, 7.433, 12.243], [4.566, 3.899, 12.209]]}, "structure_after_r2SCAN": {"cell_angstrom": [10.5, 10.5, 29.0], "elements": "Si Si Si O O O O O Si O O O O O O O O O Si O Si O O O Si O O O O O Si O Si O O Si Si O Si Si Si O O O Si O O O Si O O Si O Si Si O O O O O O O O Si O O O Si Si O Si Si Hf O O Hf Hf O Hf O O O O O O Hf O Hf O Hf Hf O O Hf Hf O O O O Hf O O Hf O O O O Hf Hf Hf O Hf O O O O O Hf O O O O O Hf O Hf Hf O Hf O O O Hf O Hf O O O O O Hf O O O O O Na O Dy O O O Dy Dy Dy Dy O Dy O O O Na", "tags": "101000110010010110110100101010110101100011110110011011010001100101011000122122212221121222221212122211121121112211112121112121221111222221211121111111111111111111", "positions_angstrom": [[4.861, 6.709, 11.118], [5.356, 6.507, 5.956], [5.499, 1.677, 9.27], [4.18, 5.397, 5.795], [1.628, 4.806, 5.724], [1.114, 8.47, 7.89], [5.748, 0.383, 10.256], [3.237, 7.876, 14.763], [8.049, 5.33, 6.168], [6.78, 2.412, 8.621], [7.897, 3.989, 11.811], [6.089, 2.103, 6.104], [2.906, 4.525, 8.019], [2.009, 9.179, 12.602], [0.042, 10.028, 6.092], [0.716, 0.667, 10.777], [1.528, 6.606, 13.229], [6.75, 5.894, 5.363], [3.008, 5.585, 9.233], [7.174, 4.984, 14.042], [1.043, 8.726, 6.298], [5.369, 7.788, 9.98], [2.514, 9.02, 5.739], [9.442, 9.755, 8.424], [0.392, 1.811, 9.656], [4.476, 9.098, 7.642], [3.196, 0.013, 10.753], [7.927, 3.803, 6.676], [0.477, 2.635, 13.83], [8.487, 1.21, 6.873], [9.124, 3.858, 10.756], [4.624, 1.174, 12.73], [0.017, 8.71, 9.048], [1.47, 2.973, 9.928], [3.513, 2.834, 6.082], [4.47, 0.902, 11.198], [10.3, 9.247, 15.657], [0.571, 7.324, 5.638], [4.574, 1.642, 6.456], [4.758, 7.742, 8.476], [4.677, 1.691, 14.331], [0.846, 10.105, 14.832], [4.242, 5.411, 10.291], [3.31, 1.146, 14.99], [0.358, 5.767, 6.077], [9.412, 2.406, 10.086], [0.952, 8.806, 10.353], [5.62, 6.753, 7.539], [9.351, 6.058, 8.602], [1.683, 5.512, 10.149], [8.837, 4.918, 9.584], [4.083, 9.208, 6.062], [4.55, 2.399, 10.405], [1.479, 4.152, 11.076], [9.804, 0.37, 7.296], [9.641, 7.396, 9.432], [4.896, 7.964, 5.337], [0.142, 5.61, 7.697], [4.504, 1.344, 8.06], [6.036, 1.018, 14.877], [2.426, 4.014, 12.311], [0.369, 1.413, 8.0], [4.37, 0.25, 5.638], [2.636, 7.76, 13.275], [9.456, 5.36, 5.341], [10.428, 4.357, 11.577], [3.315, 7.041, 8.643], [1.746, 9.948, 11.215], [7.451, 5.454, 12.527], [8.207, 6.273, 7.488], [3.06, 4.377, 6.396], [7.349, 2.369, 7.085], [6.487, 7.532, 17.857], [9.984, 5.174, 23.234], [6.487, 7.981, 23.289], [8.129, 10.101, 19.187], [1.237, 9.132, 22.858], [9.986, -0.076, 23.235], [8.234, 3.882, 22.862], [2.982, 3.864, 19.174], [1.236, 7.662, 21.467], [1.234, 5.138, 21.276], [2.984, 5.175, 23.229], [9.961, 6.092, 19.6], [8.446, 3.189, 18.542], [2.986, 1.299, 21.759], [2.158, 3.32, 16.044], [8.238, 9.131, 22.862], [6.482, 2.732, 23.29], [6.485, 1.295, 21.764], [1.235, 3.882, 22.857], [8.233, 2.411, 21.476], [4.783, 6.28, 17.429], [2.986, 6.548, 21.759], [8.101, 4.992, 19.222], [4.744, 10.388, 21.277], [6.402, 9.001, 19.42], [2.986, 7.985, 23.285], [4.741, 5.139, 21.278], [4.736, 3.882, 22.86], [1.427, 1.185, 17.498], [3.127, 6.34, 19.682], [1.303, 1.521, 15.215], [8.236, 7.661, 21.473], [7.789, 0.761, 17.496], [9.827, 1.897, 15.974], [8.235, 5.135, 21.279], [1.215, 10.217, 19.07], [9.956, 7.553, 17.978], [3.066, 2.472, 17.744], [4.738, 7.663, 21.471], [9.983, 1.296, 21.762], [5.146, 9.046, 17.277], [6.318, 3.859, 19.375], [4.74, 1.215, 17.715], [6.471, 6.32, 19.566], [8.235, 10.386, 21.28], [6.498, 2.42, 17.926], [6.485, 5.172, 23.236], [9.961, 0.982, 19.53], [0.565, 3.743, 18.292], [10.048, 8.883, 19.518], [1.234, 10.388, 21.275], [10.003, 2.187, 17.89], [9.989, 7.984, 23.285], [4.7, 10.227, 19.078], [4.739, 9.132, 22.86], [1.233, 2.411, 21.468], [1.406, 5.275, 19.189], [8.171, 8.708, 17.65], [6.503, 1.052, 19.648], [8.296, 6.188, 17.606], [6.487, 6.546, 21.763], [4.736, 2.413, 21.47], [9.985, 6.547, 21.761], [6.486, -0.078, 23.238], [2.987, -0.075, 23.228], [1.343, 6.705, 17.775], [2.984, 2.734, 23.283], [4.772, 3.684, 17.39], [4.663, 5.028, 19.112], [2.938, 1.058, 19.604], [9.986, 2.734, 23.287], [10.382, 7.608, 15.83], [9.815, 4.938, 14.899], [0.178, 9.507, 17.264], [10.526, 6.939, 11.643], [6.673, 7.358, 15.768], [6.906, 9.874, 15.904], [2.891, 9.173, 18.675], [8.808, 9.353, 14.996], [7.169, 3.437, 16.251], [8.734, 3.188, 14.625], [8.595, 6.808, 14.858], [1.364, 4.593, 14.289], [3.213, 7.821, 16.946], [6.062, 5.938, 11.862], [5.629, 4.798, 15.656], [8.534, 6.61, 12.589], [4.76, 3.32, 14.306], [3.868, 7.383, 12.172], [4.612, 3.859, 12.116]]}, "notes_on_the_results": {"known_limit": "Where our DFT code holds a lanthanide's 4f shell in the core, it uses pslibrary's PAW files with an added f projector. That projector was set by agreement with VASP, so a repeat in VASP isn't wholly independent. "}, "run_times": ["melt and quench of 2 cells with the learned potential PET-MAD, 64 runs (162 atoms): 2,286 to 7,151 s each on 4 vCPUs (AMD EPYC, Intel Xeon).", "r²SCAN relaxation in our DFT code, 127 runs (162 atoms): 120 to 1,140 s each on 16 vCPUs (AMD EPYC, Intel Xeon).", "HSE06 single point in our DFT code, 4 runs (162 atoms): 818 to 1,476 s each on 16 vCPUs (Intel Xeon)."]}